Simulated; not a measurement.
{"formula": "La2NbO5", "space_group": "I4/m", "property": "electric field gradients and quadrupole couplings", "method": {"name": "r²SCAN", "program": "dft", "known_error": "In our tests on 74 crystals, 83 quadrupole couplings of various elements lay typically 10% from the measured ones, and within 25% four times in five, though small ones can be far off."}, "notes": ["The gradients are for atoms at rest. Vzz is the tensor's principal value of largest size. A coupling is the size of eQVzz/h, for the isotope's tabulated quadrupole moment Q (Stone, IAEA, INDC(NDS)-0833, 2021). A site's number counts its element's sites in the structure's order.", "The remaining notes are on the crystal's structure and ground state.", "The gap in r²SCAN is typically 20 to 30% too narrow, by our tests."], "values": {"sites": {"La": {"Vzz_1e21_V_per_m2": 9.09, "asymmetry": 0.18, "isotope": "139La", "quadrupole_coupling_size_MHz": 45.3, "highest_NQR_line_MHz": 9.67}, "Nb": {"Vzz_1e21_V_per_m2": 34.4, "asymmetry": 0.0, "Vzz_axis": "along c", "isotope": "93Nb", "quadrupole_coupling_size_MHz": 267, "highest_NQR_line_MHz": 44.4}, "O1": {"Vzz_1e21_V_per_m2": 0.78, "asymmetry": 0.0, "isotope": "17O", "quadrupole_coupling_size_MHz": 0.482, "highest_NQR_line_MHz": 0.144}, "O2": {"Vzz_1e21_V_per_m2": 4.92, "asymmetry": 0.2, "isotope": "17O", "quadrupole_coupling_size_MHz": 3.05, "highest_NQR_line_MHz": 0.907}}}, "structure": {"cell": {"a": 8.995, "c": 6.176}, "sites": [["La", "8h", 0.1122, 0.3255, 0], ["Nb", "4e", 0, 0, 0.2749], ["O", "4d", 0, 0.5, 0.25], ["O", "16i", 0.0935, 0.8096, 0.227]], "relaxed_in": "r²SCAN", "starting_structure": "a calculated one from the Open Quantum Materials Database"}, "ground_state": {"method": "r²SCAN", "program": "dft", "energy_above_hull_meV_per_atom": 96, "magnetic_order": "none"}, "notes_on_the_results": {"notes": ["By Löwdin's projections, Nb's d orbitals hold 3.35 electrons, and dxy + dx²−y² − (dxz + dyz)/2 − dz² is −0.28, with z along the axis of Vzz. These counts move charge from anions to cations, so they compare only between sites with like neighbours, and to about 0.03 electron. A positive imbalance makes Vzz more positive, but uneven p orbitals, which aren't counted, often outweigh it."]}, "run_times": {"this_property": ["r²SCAN single point with electric field gradients (16 atoms, 192 k-points): 15 s on 4 vCPUs (AMD EPYC).", "r²SCAN single point (16 atoms, 192 k-points): 21 s on 4 vCPUs (AMD EPYC).", "Together these used 2.4 vCPU-minutes."]}}